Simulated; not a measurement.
{"formula": "LiSrGaN2", "space_group": "C2/m", "property": "refractive index and optical absorption", "method": {"name": "r²SCAN by independent particles, moved to HSE06's gap, without excitons, local fields, phonons or spin–orbit coupling", "program": "dft", "known_error": "In our tests on 54 crystals with direct gaps over 1.2 eV, it missed the refractive index measured below the gap by 3% on average, while Abbe numbers were about a quarter too high, and absorption near the edge was often only half the measured."}, "notes": ["The onsets share the error of HSE06's gap. In our tests on 150 semiconductors to which it gave 1 to 4 eV, HSE06 missed the measured gap by 0.3 eV on average, and was up to about 1 eV too narrow in ionic ones.", "The remaining notes are on the crystal's structure and ground state.", "The gap in r²SCAN is typically 20 to 30% too narrow, by our tests."], "structure": {"cell": {"a": 6.071, "b": 10.126, "c": 12.654, "beta": 91.32}, "sites": [["Li", "4i", 0.0936, 0, 0.4177], ["Li", "8j", 0.1299, 0.1829, 0.1818], ["Sr", "4g", 0, 0.3193, 0], ["Sr", "4h", 0, 0.3338, 0.5], ["Sr", "4i", 0.4469, 0, 0.243], ["Ga", "4i", 0.1081, 0, 0.9115], ["Ga", "8j", 0.1515, 0.1626, 0.6879], ["N", "4i", 0.2181, 0, 0.066], ["N", "4i", 0.2486, 0, 0.6096], ["N", "8j", 0.1733, 0.178, 0.3502], ["N", "8j", 0.2027, 0.1593, 0.8429]], "relaxed_in": "r²SCAN", "starting_structure": "a measured one from the Crystallography Open Database"}, "values": {"refractive_index_at_long_wavelengths": 2.28, "electronic_permittivity": 5.18, "refractive_index_at_589_nm": 2.38, "refractive_index_at_589_nm_by_polarisation": {"at 36° from c": 2.37, "along b": 2.38, "at 38° from a": 2.39}, "birefringence_at_long_wavelengths": 0.021, "birefringence_at_589_nm": 0.022, "abbe_number": 16, "onset_of_direct_absorption_at_1_per_μm_eV": 3.21, "onset_above_band_gap_eV": 0.04, "onset_of_direct_absorption_at_10_per_μm_eV": 3.93, "direct_absorption_at_589_nm_per_μm": 0, "efficiency_of_an_ideal_solar_cell_0.5_μm_thick_by_direct_absorption_percent": 2.7}, "ground_state": {"method": "r²SCAN", "program": "dft", "energy_above_hull_meV_per_atom": 0, "magnetic_order": "none"}, "notes_on_the_results": {"notes": ["Every transition is moved up by 0.64 eV, which makes the least direct gap 3.17 eV, as in HSE06. That is also its band gap.", "The transition across r²SCAN's least direct gap, at Γ, is allowed: its Kane energy 2|p|²/m is 4.74 eV, as a mean over polarisations. That is summed over the 2 transitions within about 0.03 eV of the lowest. Another strong transition lies only 0.13 eV higher, and isn't counted.", "Some polarisation reaches 1 per μm at 3.18 eV, and at 3.31 eV all of them do, a spread of 0.12 eV. The first polarisation lies at 27° from c and the last at 30° from a, 89° apart.", "Up to 10 eV, the mean ε₂, smoothed, has a peak of 6.3 at 6.1 eV.", "Sunlight (AM1.5G) offers 1.2 mA/cm² above the band gap of 3.17 eV, of which a film 500 nm thick on a mirror, with no reflection at its front, absorbs 1.0. With only the radiative loss of a perfect absorber with that gap, a film's efficiency would be 2.7%."]}, "run_times": {"this_property": ["HSE06 single point with band energies (30 atoms, 30 k-points, bands at 6 k-points): 44 s on 16 vCPUs (AMD EPYC).", "r²SCAN single point with independent-particle optics, 2 runs (30 atoms, 50 k-points): 16 s (1 k-point for the optics, 76 empty bands) and 4.9 min (116 empty bands) on 16 vCPUs (AMD EPYC).", "Together these used 94 vCPU-minutes."]}}